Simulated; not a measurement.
{"formula": "La3AsO6", "space_group": "Cmc2_1", "property": "band gap under pressure", "method": {"name": "r²SCAN, from cells of slightly less and more volume with the shape and atoms relaxed, at 0 K", "program": "dft", "known_error": "In our tests of r²SCAN on nine mostly stiff crystals without moments, the gap's dE/d ln V was on average 1.0 eV from the measured one and its dE/dP 7 meV per GPa, though a soft crystal's error per GPa can be many times that."}, "notes": ["The remaining notes are on the crystal's structure and ground state.", "The gap in r²SCAN is typically 20 to 30% too narrow, by our tests."], "caution": "Some of these results are doubtful; see the notes after them.", "structure": {"cell": {"a": 9.345, "b": 11.714, "c": 6.206}, "sites": [["La", "4a", 0, 0.0998, 0], ["La", "8b", 0.197, 0.3913, 0.0396], ["As", "4a", 0, 0.3267, 0.5965], ["O", "4a", 0, 0.2814, 0.1247], ["O", "4a", 0, 0.4549, 0.7615], ["O", "8b", 0.1455, 0.2498, 0.7169], ["O", "8b", 0.1626, 0.0107, 0.2707]], "relaxed_in": "r²SCAN", "starting_structure": "a calculated one from the Alexandria database"}, "values": {"gap_slope_with_pressure_meV_per_GPa": -14.6, "gap_slope_with_log_volume_eV": 1.4, "least_direct_gap_slope_with_log_volume_eV": 1.18, "hydrostatic_bulk_modulus_GPa": 96.5}, "ground_state": {"method": "r²SCAN", "program": "dft", "energy_above_hull_meV_per_atom": 43, "band_gap_eV": 3.54, "magnetic_order": "none"}, "notes_on_the_results": {"notes": ["With 2% less and more volume (steps of 0.02 in ln V), and the shape and atoms relaxed, the pressure changes by +2.01 and −1.85 GPa, which is a bulk modulus of 96.5 GPa. Each 1% of volume changes a by 0.28%, b by 0.29% and c by 0.43%.", "The r²SCAN gap changes by −32 meV when squeezed and by +25 meV when stretched, so dE/d ln V is 1.40 eV and dE/dP is −14.6 meV per GPa.", "The least direct gap changes by −26 meV when squeezed and by +21 meV when stretched, so its dE/d ln V is 1.18 eV and its dE/dP is −12.3 meV per GPa.", "A small strain leads to a lower energy, so the structure may be unstable, and these results are for it with its symmetry kept."]}, "run_times": {"this_property": ["r²SCAN relaxation in a fixed cell, 6 runs (20 atoms, 120 k-points): from 21 s (4 steps) to 52 s (7 steps) on 16 vCPUs (AMD EPYC), summing to 3.4 min.", "r²SCAN single point with band energies, 3 runs (20 atoms): from 13 s (36 k-points, bands at 56 k-points) to 15 s (24 k-points, bands at 43 k-points) on 16 vCPUs (AMD EPYC), summing to 42 s.", "Together these used 65 vCPU-minutes."]}}